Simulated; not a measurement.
{"formula": "Sr3TcH7", "space_group": "P6_3/mmc", "property": "electric field gradients and quadrupole couplings", "method": {"name": "r²SCAN", "program": "dft", "known_error": "In our tests on 74 crystals, 83 quadrupole couplings of various elements lay typically 10% from the measured ones, and within 25% four times in five, though small ones can be far off."}, "notes": ["The gradients are for atoms at rest. Vzz is the tensor's principal value of largest size. A coupling is the size of eQVzz/h, for the isotope's tabulated quadrupole moment Q (Stone, IAEA, INDC(NDS)-0833, 2021). A site's number counts its element's sites in the structure's order.", "Our tests had no ²H.", "The remaining notes are on the crystal's structure and ground state.", "The gap in r²SCAN is typically 20 to 30% too narrow, by our tests."], "structure": {"cell": {"a": 5.473, "c": 12.898}, "sites": [["Sr", "2b", 0, 0, 0.25], ["Sr", "4f", "1/3", "2/3", 0.0622], ["Tc", "2a", 0, 0, 0], ["H", "2c", "1/3", "2/3", 0.25], ["H", "12k", 0.1523, 0.3046, 0.5839]], "relaxed_in": "r²SCAN", "starting_structure": "a guess, made by putting other elements into a known structure and scaling its cell"}, "values": {"sites": {"Sr1": {"Vzz_1e21_V_per_m2": -18.7, "asymmetry": 0.0, "isotope": "87Sr", "quadrupole_coupling_size_MHz": 138, "highest_NQR_line_MHz": 23.0}, "Sr2": {"Vzz_1e21_V_per_m2": 2.05, "asymmetry": 0.0, "isotope": "87Sr", "quadrupole_coupling_size_MHz": 15.1, "highest_NQR_line_MHz": 2.52}, "Tc": {"Vzz_1e21_V_per_m2": 2.63, "asymmetry": 0.0, "isotope": "99Tc", "quadrupole_coupling_size_MHz": 8.21, "highest_NQR_line_MHz": 1.37}, "H1": {"Vzz_1e21_V_per_m2": 0.34, "asymmetry": 0.0, "Vzz_axis": "along c (towards a neighbouring Sr)", "isotope": "2H", "quadrupole_coupling_size_MHz": 0.023, "highest_NQR_line_MHz": 0.018}, "H2": {"Vzz_1e21_V_per_m2": 0.68, "asymmetry": 0.26, "Vzz_axis": "towards a neighbouring Tc", "isotope": "2H", "quadrupole_coupling_size_MHz": 0.047, "highest_NQR_line_MHz": 0.038}}}, "ground_state": {"method": "r²SCAN", "program": "dft", "energy_above_hull_meV_per_atom": 3, "magnetic_order": "none"}, "run_times": {"this_property": ["r²SCAN single point with electric field gradients (22 atoms, 147 k-points): 13 s on 4 vCPUs (Intel Xeon)."]}}